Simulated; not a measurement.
{"formula": "ZnGa2Se4", "space_group": "I-4", "property": "point defect", "of": {"defect": "Li on Zn's site"}, "method": {"name": "r²SCAN supercell at one k-point, searched from several starting structures in PBEsol, corrected for its size, and set against HSE06's band edges", "program": "VASP 6.6.1, with our DFT code for the band edges and the permittivity, and pydefect 0.10.1 for the correction", "known_error": "Twenty-four acceptors' levels were 0.26 eV from measured ones on average, and mostly too deep, and localised holes were up to 0.8 eV too deep; formation energies were 0.5 eV off for Schottky and Frenkel pairs, nearly all in halides, and a like calculation of neutral oxygen vacancies was 0.8 eV off."}, "notes": ["Charges from +1 to −1 were calculated, in a supercell of 56 atoms whose images lie 11.1 Å apart. There, at one mean-value k-point, away from Γ, VASP relaxed eight defect structures with PBEsol, and then, with r²SCAN, the best at each charge that the defect held. A relaxation stops, often at its first step in the second functional, once it is predicted to gain under 4 meV more in the first or 8 meV in the second, and that gain is counted. One that runs out of steps may have up to 50 meV left. The size correction (after Kumagai and Oba) uses a static permittivity of 9.6 to 10.1 by axis.", "The remaining notes are on the crystal's structure and ground state.", "The gap in r²SCAN is typically 20 to 30% too narrow, by our tests."], "caution": "Some of these results are doubtful; see the notes after them.", "structure": {"cell": {"a": 5.569, "c": 10.929}, "sites": [["Zn", "2a", 0, 0, 0], ["Ga", "2b", 0, 0, 0.5], ["Ga", "2c", 0, 0.5, 0.25], ["Se", "8g", 0.2362, 0.257, 0.6322]], "relaxed_in": "r²SCAN", "starting_structure": "a calculated one from the Materials Project"}, "values": {"host_band_gap_eV": 2.52, "stable_charges": [0, -1], "further_charges_may_be_stable": true, "transition_levels": [{"charges": "0/-1", "above_valence_band_eV": 0.42, "below_conduction_band_eV": 2.1}], "formation_energy_with_fermi_level_at_valence_band_top_eV": {"0": 0.89, "-1": 1.31}, "formation_energy_with_fermi_level_in_mid_gap_eV": 0.05, "growth_for_these_energies": {"favours_the_defect": "most", "chemical_potentials_from_elements_at_0_K_eV": {"Li": -2.47, "Zn": -1.89}, "in_equilibrium_with": ["elemental Se", "solid Ga₂Se₃ from the Materials Project", "solid LiGaSe₂ from the Materials Project"]}, "unpaired_electrons": {"0": 1, "-1": 0}, "capture_of_a_carrier": {"charge_before": 0, "captures": "electron", "zero_phonon_line_eV": 2.1, "relaxation_energy_eV": 0.4, "mean_phonon_energy_meV": 22, "huang_rhys_factor": 18.3, "classical_barrier_to_nonradiative_capture_eV": 1.77, "emission_peak_if_radiative_eV": 1.69, "emission_width_at_300_K_eV": 0.35}}, "ground_state": {"method": "r²SCAN", "program": "our DFT code", "energy_above_hull_meV_per_atom": 0, "magnetic_order": "none"}, "notes_on_the_results": {"notes": ["Aligned by the mean electrostatic potential, HSE06's valence-band top lies 0.28 eV below r²SCAN's, and its conduction-band bottom 0.21 eV above r²SCAN's, whose gap is 2.02 eV with the supercell's settings. Unless it is said below, a deep level stays put while those edges move, so its depth changes by that edge's shift.", "At the level (0/−1) the hole is localised on a single Se (one with 2 Ga and 1 Li neighbours), though it is at the point of spreading. Its energy is taken from the orbital that it empties, in the distorted cell with that orbital filled, since r²SCAN would spread it out, and moves with the valence-band top from r²SCAN to HSE06. It isn't known whether the defect can turn positive, since no starting structure put a second hole into the first one's distortion.", "At a charge of −1, it has 4 Se at 2.51 Å, where Zn had 4 Se at 2.47 Å. At a charge of 0 the defect has the localised hole. 50% of its orbital is on one Se, with 17% on another Se nearby. The first Se's 2 bonds to Ga, of 2.38 Å, lengthen by 0.06 Å, and its bond to Li, of 2.52 Å, lengthens by 0.07 Å. The Se moves 0.31 Å relative to those neighbours.", "At a charge of 0 the defect can capture an electron from the conduction-band bottom, which frees 2.10 eV. The atoms then move, by 3.9 amu^½ Å in mass-weighted distance, and give 0.40 eV to phonons, so the emission peaks at 1.69 eV. Of that relaxation, 0.09 eV is the correction for the cell's size, mostly for the ions' polarisation beyond it. The motion and its forces are only those within the cell. By the forces that set off that motion, the phonons' mean energy is 22 meV, and so the Huang–Rhys factor is 18. That makes the band 0.22 eV wide at half its height in the cold, and 0.35 eV at 300 K. The two states' parabolas cross 1.8 eV up, which is the classical barrier to capture without light. Any error in HSE06's gap passes into these energies. Stiff modes rule the phonons' mean energy, so the Huang–Rhys factor is a lower bound. In our tests in GaN, this method's emission peaks were 0.15 to 0.9 eV too low.", "With the Fermi level less than 1.21 eV below the conduction-band bottom its energy is below zero, so it would form until it had pushed the Fermi level back.", "Only the nearest neighbours are listed, so longer bonds may be left out. HSE06 often makes so wide a gap too narrow, by a few tenths of an eV or, in the widest, by over 2 eV, so levels may lie further from one edge or both than is given, and one just inside the true gap may be missed. The edges' error also passes into the formation energies of charged states, and of those with a shallow or localised carrier."]}, "run_times": {"this_property": ["Our DFT code, r²SCAN single point (7 atoms, 4×4×4 k-mesh): 7 s on 4 vCPUs (AMD EPYC).", "Our DFT code, HSE06 single point with band energies (7 atoms, 4×4×4 k-mesh, bands at 2 k-points): 37 s on 16 vCPUs (AMD EPYC).", "Our DFT code, r²SCAN single point with band energies (7 atoms, 128 k-points, bands at 4 k-points): 13 s on 4 vCPUs (AMD EPYC).", "Our DFT code, r²SCAN DFPT Γ-point phonons, permittivity and Born charges with their ground state (7 atoms, 5×5×5 k-mesh, further k-points of its own for the field's response): 41 s on 16 vCPUs (AMD EPYC).", "pydefect, finite-size charge corrections, 13 runs: 2 to 3 s each on 4 vCPUs (AMD EPYC), summing to 32 s.", "Its runs, timed or not, include those on the perfect crystal, and any on an element, but not those behind its hull of competing phases."]}}